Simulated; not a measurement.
{"formula": "Rb3Cu2HgCl9", "space_group": "P-3m1", "property": "relaxed structure and formation energy", "method": {"name": "r²SCAN+U+rVV10 (U = 3 eV on Cu)", "program": "dft", "known_error": "On oxides, oxysalts and halides of mono- and divalent Cu in our tests, each left out of the fit of its elements' energies, it missed measured formation enthalpies by 0.02 eV per atom on average. Its competing phases and elements may have used any of our builds. Put on one zero, their energies agreed within 0.13 meV per atom in nine of ten, but about one magnetic run in fifty ended in another state."}, "notes": ["A learned potential took the relaxation's first steps, and DFT finished it. No distortion of lower symmetry was looked for, except any that an order of spins or orbitals brings, so the crystal may be unstable against one.", "The values with spin–orbit coupling rest on a further run, with no atom moved and the spins started along c. All the others leave it out.", "The hull is built from a list of measured and predicted phases of these elements, in the same method. Most of those were relaxed by a learned potential and then loosely by DFT, which in a few left the potential's cell as it was.", "The energies of the metals with a U, and of O₂, F₂ and Cl₂, each have a shift that is fitted to measured formation enthalpies.", "The states at the Fermi level are averaged over about 0.1 eV.", "A label such as Rb1 counts that element's sites, in the structure's order.", "The formation energy is relative to bcc Rb, Cu's fitted energy, solid Hg and Cl₂'s fitted energy.", "Our list of phases has no other structure of this formula, so none was compared.", "r²SCAN+U+rVV10 can choose the wrong magnetic order, or give one to a crystal that really has none."], "caution": "Some of these results are doubtful; see the notes after them.", "values": {"formation_energy_eV_per_atom": -1.353, "energy_above_hull_meV_per_atom": 39, "band_gap_eV": 0.0, "states_at_fermi_level_per_eV_per_atom": 0.14, "unenhanced_sommerfeld_coefficient_mJ_per_K2_per_mol_of_atoms": 0.32, "density_g_per_cm3": 4.1, "volume_Å3_per_atom": 24.38, "magnetic_order": "antiferromagnetic", "kind_of_order_is_decided_in_this_method": true, "net_moment_μB_per_formula_unit": 0.0, "formation_energy_with_spin_orbit_eV_per_atom": -1.352, "band_gap_with_spin_orbit_eV": 0.0, "states_at_fermi_level_with_spin_orbit_per_eV_per_atom": 0.14, "dimensions_of_bonding": 3, "is_polar": false, "nearest_neighbours_Å": {"Cu–Cl": 2.42, "Hg–Cl": 2.61, "Rb–Cl": 3.48}, "neighbours": {"Rb1": "12 Cl (6 at 3.48 and 6 at 3.50 Å) [RbCl₁₂ cuboctahedron]", "Rb2": "12 Cl (3 at 3.49, 6 at 3.50 and 3 at 3.57 Å) [RbCl₁₂ cuboctahedron]", "Cu": "6 Cl at 2.42 Å [CuCl₆ octahedron]", "Hg": "6 Cl at 2.61 Å [HgCl₆ octahedron]", "Cl1": "2 Cu at 2.42 Å (180° apart) and 4 Rb (2 at 3.49 and 2 at 3.50 Å)", "Cl2": "1 Cu at 2.42 Å, 1 Hg at 2.61 Å (Cu–Cl–Hg 179°) and 4 Rb (1 at 3.48, 2 at 3.50 and 1 at 3.57 Å)"}, "lowest_mixture_of_other_formulas": [{"formula": "RbCuCl3", "space_group": "Pbcn", "share_of_atoms": 0.667, "formation_energy_eV_per_atom": -1.384, "structure_is_from": "the Materials Project"}, {"formula": "RbHgCl3", "space_group": "Pnma", "share_of_atoms": 0.333, "formation_energy_eV_per_atom": -1.407, "structure_is_by_analogy": true}], "energy_above_that_mixture_meV_per_atom": 39}, "structure": {"cell": {"a": 7.004, "c": 8.61}, "sites": [["Rb", "1a", 0, 0, 0], ["Rb", "2d", "1/3", "2/3", 0.3298], ["Cu", "2d", "1/3", "2/3", 0.8462], ["Hg", "1b", 0, 0, 0.5], ["Cl", "3e", 0.5, 0, 0], ["Cl", "6i", 0.1735, 0.8265, 0.6783]], "relaxed_in": "r²SCAN+U+rVV10 (U = 3 eV on Cu)", "before_relaxation": {"source": "a calculated one from the Alexandria database", "space_group": "P-3m1", "cell": {"a": 7.12, "c": 8.772}, "sites": [["Rb", "1a", 0, 0, 0], ["Rb", "2d", "1/3", "2/3", 0.33], ["Cu", "2d", "1/3", "2/3", 0.8454], ["Hg", "1b", 0, 0, 0.5], ["Cl", "3e", 0.5, 0, 0], ["Cl", "6i", 0.174, 0.826, 0.6806]]}}, "notes_on_the_results": {"notes": ["Through its 6 Cl, Cu shares corners with 3 Cu (Cu–Cl–Cu 180°) and 3 Hg. Through its 6 Cl, Hg shares corners with 6 Cu. That count leaves out Rb.", "In its magnetic order, a distortion strains the crystal by up to 1.1% and shifts atoms by up to 0.09 Å, which is averaged out in the structure that is given. Before that averaging, Cu has 6 Cl at 2.32 to 2.47 Å.", "Occupations of the d shells' natural orbitals, out of 1 for each spin, with U = 3 eV on Cu: Cu, majority 1.00 × 3, 0.98, 0.97 and minority 1.00 × 3, 0.89, 0.72.", "The electrons with a U may settle in several states, and this is the lowest that a search found in this cell.", "Its Fermi level lies about 0.7 eV below a gap of about 0.9 eV, with 4 holes between them for every 30 atoms.", "The crystal comes out as a metal with its U, which suits insulators: a U favours moments, and an order of charges or orbitals that would open a gap can be missed."]}, "run_times": {"relaxation_and_ground_state": ["The learned potential PET-MAD, first guess at the structure, which DFT may not use (15 atoms): 14 s on 4 vCPUs (AMD EPYC).", "r²SCAN+U+rVV10 single point, 7 runs (15 atoms): from 16 s (100 k-points, light settings) to 82 s (36 k-points, spin-polarised) on 4 vCPUs (Intel Xeon), summing to 6.0 min.", "r²SCAN+U+rVV10 single point, 18 runs (spin-polarised): from 13 s (15 atoms, 36 k-points) to 88 s (30 atoms, 144 k-points) on 16 vCPUs (Intel Xeon), summing to 11 min.", "r²SCAN+U+rVV10 search for the lowest filling of the orbitals, 2 runs (spin-polarised, light settings): 37 s (15 atoms, 9 k-points) and 57 s (30 atoms, 4 k-points) on 4 vCPUs (Intel Xeon).", "r²SCAN+U+rVV10 relaxation, 4 runs (spin-polarised): from 23 s (15 atoms, 135 k-points, 5 steps) to 2.3 min (30 atoms, 60 k-points, 8 steps) on 16 vCPUs (Intel Xeon), summing to 4.4 min.", "r²SCAN+U+rVV10 single point with band energies (30 atoms, 144 k-points, bands at 117 k-points, spin-polarised): 1.7 min on 16 vCPUs (AMD EPYC).", "r²SCAN+U+rVV10 single point with density of states (30 atoms, 24 k-points, 192-point k-mesh for the density of states, spin-polarised): 1.9 min on 16 vCPUs (Intel Xeon).", "r²SCAN+U+rVV10+SOC single point with density of states (30 atoms, 24 k-points, 192-point k-mesh for the density of states): 3.5 min on 16 vCPUs (Intel Xeon).", "Together these used 6.5 vCPU-hours."]}}